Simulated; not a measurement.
{"fragment": "Ru", "formula": "Ru", "covered_by": "Si*, 12 in the cell, or 12.3 a nm²", "face": "CsCl-type RuSi(110)", "about": "Part of a network of reactions for the thermal atomic layer deposition of RuSi on itself. The slab was cut from the crystal at rev-vdW-DF2's lattice (a = 2.931 Å), and is 6.3 Å thick, with its lowest 50% of atoms held and Ru and Si outermost. In rev-vdW-DF2 it had the lowest surface energy of 8 endings of 5 low-index faces that aren't polar, each in its smallest cell, at chemical potentials midway between those of the film's equilibria with its two neighbouring solids. In rev-vdW-DF2's tests of this slab with Cl, CO and an adatom, a finer k-mesh than the energies' moved an energy of adsorption by up to 0.03 eV (1.5%), a wider cell (where the site was the same) by 0.02 eV (1.1%), and more held layers by 0.04 eV (2.2%), where the percentages are of those energies' mean size. The film is taken to be this form of the crystal, though it may grow in another, or be amorphous.", "method": "Plane-wave PAW DFT in our DFT code. rev-vdW-DF2 made the structures and vibrations, from starts that learned potentials proposed, and r²SCAN+rVV10, optB88-vdW and RPBE are single points on those structures. optB88-vdW is close kin to rev-vdW-DF2, so their agreement shows little. RPBE has no dispersion, so it binds large fragments too weakly, to the slab and to each other. A star marks what is adsorbed. Energies are electronic, with no zero-point energy unless they say so. PET-MAD ran with D3 dispersion. The slab is Ru32Si32, with its lowest 32 atoms held, in a cell of 0.97 nm² by 22.5 Å, with a dipole correction. Its k-mesh is 2×2 shifted for structures and 3×3 for energies, which are extrapolated from a Gaussian smearing of 0.2 eV. Each energy had a search for lower electronic states. rev-vdW-DF2's also tested for a magnet, and the other methods have spin only where it found one. In a bond or a structure the slab's atoms are marked (s) and the layer's (l), and z is from the slab's highest atom under the layer alone. Atoms count as bonded within 1.22 times the sum of their covalent radii plus 0.1 Å, and hollows of different stacking aren't told apart. Wavenumbers are with the slab held still, so by the reduced mass the stretch of a bond to one of its atoms is too low, by up to about half where that atom is much the lighter. The layer is held still too, so the stretch of a heavy atom's bond to one of its light atoms can be several times too low. The layer serves as the surface. Its atoms stay near their places in the lowest arrangement found in which all touch the slab, and none of the slab's moves by over about 1.8 Å. Each energy is taken against that layer alone. Whatever the equation names is added to the whole layer. Whether such a layer would form, or last at a process's temperature, isn't tested here.", "the_layer_alone_in_rev-vdW-DF2": {"copies_by_their_bonds": {"Si to 1 Ru and 1 Si": 8, "Si to 2 Ru and 1 Si": 3, "Si to 1 Ru": 1}, "contacts_of_bonding_length_between_copies": {"Si–Si": 17}}, "known_errors": ["Against 9 binding energies of H, O and small molecules on Ru, Rh and Ir, derived from measurements, the mean absolute error was 0.33 eV (29% of the mean size) in rev-vdW-DF2, 0.49 (43%) in r²SCAN+rVV10, 0.33 (29%) in optB88-vdW and 0.29 (25%) in RPBE. In rev-vdW-DF2, all of them were too strong. RPBE's error is mostly that of NH₃ and two alkanes, which it binds too weakly or not at all. In rev-vdW-DF2, 7 differences between them of over 0.2 eV (0.61 on average) were 25% off, and 100% had the right sign. So rev-vdW-DF2 missed our pass mark (0.2 eV and 25%, with differences under 50% off and 85% right in sign). Trends between faces are barely tested. No measured case had a halogen, a precursor or a large ligand, or was on Mo or a compound.", "That check is of clean faces. Among spectators only two values were checked, water's binding among O on Ru and CO's barrier to burning among O on Rh (with 0.44 of a layer, against the measured 0.5), and the mean absolute error was 0.18 eV (20% of the mean size) in rev-vdW-DF2, 0.33 (37%) in r²SCAN+rVV10, 0.18 (21%) in optB88-vdW and 0.27 (30%) in RPBE. These are too few for a pass.", "A lower arrangement may exist. A fragment that is no step's reactant has seldom had such a start.", "Of 161 random states and tops on covered faces, a search twice as long from another seed found one lower by over 0.1 eV for 29 (18%), by 1.12 eV at most, and only a higher one for 25. It found one for 1 of the 2 that had none.", "In 14 random cases with no spin in the narrower cells, VASP's r²SCAN+rVV10 gave the saddles' heights over their two ends within 0.008 eV of this program's on average (1.0% of their mean size), and 0.04 eV at worst."], "search": "The learned potential PET-MAD relaxed 32 starts. Another learned potential relaxed the lowest again, with more starts. DFT relaxed 3 of the proposed structures.", "reaction": "Ru(solid) → Ru*", "its_energy_eV": {"covered": {"rev-vdW-DF2": -0.39, "r²SCAN+rVV10": -0.63, "optB88-vdW": -0.36, "RPBE": -0.43, "range": "0.27 eV, 60% of their mean size (0.27 eV without RPBE)", "signs": "agree"}, "clean": {"rev-vdW-DF2": 1.86, "r²SCAN+rVV10": 1.65, "optB88-vdW": 1.77, "RPBE": 1.63}}, "rise_from_the_clean_face_eV": {"rev-vdW-DF2": -2.25, "r²SCAN+rVV10": -2.28, "optB88-vdW": -2.13, "RPBE": -2.06, "range": "0.22 eV, 10% of their mean size (0.15 eV without RPBE)", "signs": "agree"}, "in_rev-vdW-DF2": {"bonded": "Ru to 2 Ru and 6 Si", "bonded_on_the_clean_face": "Ru to 2 Ru and 2 Si", "bonds_to_the_slab_Å": {"Ru1–Si(l)": [2.28, 2.35, 2.44, 2.66], "Ru1–Si(s)": [2.38, 2.41], "Ru1–Ru(s)": [2.87, 2.97]}, "bader_charge_e": -0.92, "work_function_eV": {"the_layer_alone": 4.5, "with_it": 4.54}, "wavenumbers_cm-1": "191 202 213", "structure_Å": "Ru1 0.00 0.00 1.87; Si(s) 0.95 1.11 0.00; Si(s) -0.81 -1.28 0.00; Ru(s) 1.88 -1.26 -0.06; Ru(s) -1.73 1.04 -0.16; Si(l) -0.04 2.34 2.12; Si(l) -2.31 1.27 2.22; Si(l) -0.43 -2.37 2.26; Si(l) 2.24 -0.32 2.12"}, "notes_on_the_results": {"doubts": ["Ru* moves an atom of the slab or the layer by 0.83 Å, so it doesn't simply lie on the face as that was cut."]}, "run_times": ["a search for a fragment's layers with the learned potential PET-MAD (84 atoms): 1,604 s on 16 vCPUs (AMD EPYC).", "anneals by molecular dynamics, and relaxations with a learned potential, and not DFT (76 atoms): 107 s on one shared H100.", "relaxations with a learned potential, and not DFT, 2 runs (76 to 77 atoms): 1 to 6 s each on one shared H100.", "rev-vdW-DF2 relaxation of a slab in our DFT code, 8 runs (76 to 77 atoms): 33 to 104 s each on 16 vCPUs (AMD EPYC).", "rev-vdW-DF2 single point on a slab in our DFT code, with a search for lower electronic states, 3 runs (76 to 77 atoms): 46 to 326 s each on 16 vCPUs (AMD EPYC, Intel Xeon).", "a search for a fragment's poses with the learned potential PET-MAD (77 atoms): 184 s on 16 vCPUs (Intel Xeon).", "r²SCAN+rVV10 single point on a slab in our DFT code, with a search for lower electronic states, 2 runs (76 to 77 atoms): 130 to 168 s each on 16 vCPUs (AMD EPYC, Intel Xeon).", "optB88-vdW single point on a slab in our DFT code, with a search for lower electronic states, 2 runs (76 to 77 atoms): 23 to 40 s each on 16 vCPUs (AMD EPYC).", "RPBE single point on a slab in our DFT code, with a search for lower electronic states, 2 runs (76 to 77 atoms): 28 to 31 s each on 16 vCPUs (AMD EPYC).", "rev-vdW-DF2 force constants of an adsorbate by finite differences in our DFT code (77 atoms): 252 s on 16 vCPUs (Intel Xeon)."]}